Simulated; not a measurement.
{"formula": "RhSi", "space_group": "P2_1/c", "property": "relaxed structure and ground state", "method": {"name": "LDA", "program": "dft", "in_general": "The crystal is relaxed with density functional theory in a plane-wave PAW code, using LDA, the local density approximation, with spin. DFT starts from a learned potential's guess (PET-MAD or PET-OMat) where that lies near the starting structure, and from the starting structure too where the guess goes far. A few collinear magnetic orders are tried wherever a moment survives, and the relaxation keeps the starting symmetry unless such an order lowers it. All this is at 0 K, for perfectly ordered crystals, without zero-point energy, spin–orbit coupling, a Hubbard U or long-range dispersion forces.", "caveats": ["Its PAW files were made for PBE, and in tests two programs' LDA formation energies typically differed by 0.01 eV per atom, and by 0.02 in oxides."]}, "values": {"volume_Å3_per_atom": 12.76, "density_g_per_cm3": 8.52, "formation_energy_eV_per_atom": -0.888, "band_gap_eV": 0.0, "magnetic_order": "none"}, "structure": {"cell": {"a": 4.539, "b": 4.538, "c": 5.508, "beta": 115.85}, "sites": [["Rh", "4e", 0.1996, 0.1455, 0.3849], ["Si", "4e", 0.2899, 0.6481, 0.5634]], "relaxed_in": "LDA", "starting_structure": "a measured one from the Crystallography Open Database", "before_relaxation": {"space_group": "P2_1/c", "cell": {"a": 4.588, "b": 4.568, "c": 5.535, "beta": 115.92}, "sites": [["Rh", "4e", 0.1994, 0.1499, 0.3994], ["Si", "4e", 0.303, 0.638, 0.606]]}}, "measured": ["Measured at an unlisted temperature: a = 4.588 Å, b = 4.568 Å, c = 5.535 Å and β = 115.92° (Schellenberg et al., Journal of the Less-Common Metals 109, 261, 1985; COD 1540903). The relaxed volume is 2.1% smaller. In the measured cell, the relaxed fractional coordinates put every atom within 0.23 Å of its measured place."], "notes_on_the_results": {"notes": ["Relaxed RhSi: space group P2_1/c, 8 atoms in the primitive cell, 12.76 Å³ per atom, 8.52 g/cm³", "Neighbours: Rh has 7 Si (6 at 2.39 to 2.54 and 1 at 2.91 Å) and 6 Rh at 2.79 to 2.94 Å. Si has 7 Rh (6 at 2.39 to 2.54 and 1 at 2.91 Å) and 4 Si (1 at 2.66, 1 at 2.76 and 2 at 2.91 Å).", "DFT ends in this structure both from the starting structure and from a learned potential's guess.", "Formation energy: −0.888 eV per atom, from fcc Rh (space group Fm-3m) and Si (space group Fd-3m).", "Magnetism: no moments. No lower state came from starting with parallel spins.", "Band gap (LDA): none, as the valence and conduction bands overlap, by at least 0.42 eV. The density of states at the Fermi level, averaged over about 0.1 eV, is 0.07 per eV per atom."]}, "run_times": {"this_calculation": ["LDA single point, 6 runs (8 atoms): from 6 s (100 k-points, spin-polarised) to 13 s (864 k-points) on 4 vCPUs (AMD EPYC), summing to 47 s.", "LDA relaxation (8 atoms, 392 k-points, 7 steps): 9 s on 16 vCPUs (AMD EPYC).", "LDA relaxation (8 atoms, 150 k-points, 6 steps): 9 s on 4 vCPUs (AMD EPYC).", "LDA single point with band energies, 2 runs (8 atoms, 420 k-points): 6 s (bands at 574 k-points) and 17 s (bands at 2,099 k-points) on 16 vCPUs (AMD EPYC).", "LDA single point with band energies (8 atoms, 420 k-points, bands at 26 k-points): 7 s on 4 vCPUs (AMD EPYC).", "Together these used 13 vCPU-minutes."]}}